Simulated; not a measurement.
{"step": "BCl* → B* + Cl*", "face": "Ir(111)", "about": "Part of a network of reactions for the thermal atomic layer deposition of Ir on itself. The slab was cut from the crystal at rev-vdW-DF2's lattice (a = 3.859 Å), and is 11.1 Å thick, with its lowest 67% of atoms held. In rev-vdW-DF2's tests of this slab with Cl, CO and an adatom, a finer k-mesh than the energies' moved an energy of adsorption by up to 0.02 eV (1.0%), a wider cell (where the site was the same) by 0.05 eV (2.3%), and more held layers by 0.06 eV (2.9%), where the percentages are of those energies' mean size.", "method": "Plane-wave PAW DFT in our DFT code. rev-vdW-DF2 made the structures and vibrations, from starts that learned potentials proposed, and r²SCAN+rVV10, optB88-vdW and RPBE are single points on those structures. optB88-vdW is close kin to rev-vdW-DF2, so their agreement shows little, and RPBE has no dispersion, so it binds large fragments too weakly. A star marks what is adsorbed. Each fragment is alone in its cell on a clean face, where a film that grows is crowded and rough. Energies are electronic, with no zero-point energy unless they say so. The slab is Ir96, with its lowest 64 atoms held, in a cell of 1.03 nm² by 27.5 Å, with a dipole correction. Its k-mesh is 2×2 shifted for structures and 3×3 shifted for energies, which are extrapolated from a Gaussian smearing of 0.2 eV. Each energy had a search for lower electronic states. rev-vdW-DF2's also tested for a magnet, and the other methods have spin only where it found one. Wavenumbers are with the slab held still, so by the reduced mass the stretch of a bond to one of its atoms is too low, by up to about half where that atom is much the lighter. Reactants and products are each at their lowest found, and apart, from runs that aren't among those timed here. Atoms count as bonded within 1.22 times the sum of their covalent radii plus 0.1 Å, and hollows of different stacking aren't told apart.", "search": "The learned potential PET-MAD began 18 scans and 40 guesses with the bonds half made, and refined the lowest, which it also tried at 24 other places. Another learned potential climbed from 32 copies of the lowest tops. DFT tried 2 of the lowest paths, and a lower one may exist. Moves between sites and conformers are taken to be faster than the step. One calculator jumped between all these structures, which is the likely cause of any warning on its trajectory's energy.", "known_errors": ["Against 15 barriers of small molecules on Ru, Rh, Ir and NiAl, derived from measurements (three are those of functionals that match molecular beams, one of them RPBE), the mean absolute error was 0.41 eV (46% of the mean size) in rev-vdW-DF2, 0.50 (55%) in r²SCAN+rVV10, 0.35 (39%) in optB88-vdW and 0.16 (18%) in RPBE. On average rev-vdW-DF2 put the 7 from the gas 0.56 eV (77%) too low, the 5 splittings on the surface 0.29 eV (31%) too low and the 3 recombinations 0.28 eV (22%) too high. In rev-vdW-DF2, 29 differences between them of over 0.2 eV (0.87 on average) were 58% off, and 86% had the right sign. So rev-vdW-DF2 missed our pass mark (0.2 eV and 25%, with differences under 50% off and 85% right in sign). RPBE met it. Trends between faces are barely tested. No measured case had a halogen, a precursor or a large ligand, or was on Mo or a silicide.", "A random 162 steps were searched again on PET-MAD alone, about three times as hard and from another seed. In rev-vdW-DF2 its top was over 0.1 eV lower (about 14% of a typical barrier) in 24, and that much higher in 11. Only 10 of the lower ones were converged saddles that lead to the products, and those were at most 0.5 eV lower.", "As a test of the program alone, VASP made r²SCAN+rVV10 single points on the same structures for 1099 steps of smaller fragments without spin. Its barriers differed from our DFT code's by a mean 0.004 eV (0.6% of their mean size), and by at most 0.03."], "outcome": "The top is a saddle that was converged on DFT's forces, with a negative curvature along its mode. DFT relaxations from its two sides gave the structures before and after it. Those could stop at 0.05 eV/Å, so either may be a shelf and no true minimum.", "top_above_the_reactants_eV": {"rev-vdW-DF2": 1.27, "r²SCAN+rVV10": 1.2, "optB88-vdW": 1.3, "RPBE": 1.51, "range": "0.31 eV, 23% of their mean size (0.10 eV without RPBE)"}, "reaction_energy_eV": {"rev-vdW-DF2": 0.63, "r²SCAN+rVV10": 0.45, "optB88-vdW": 0.71, "RPBE": 0.99, "range": "0.54 eV, 78% of their mean size (0.26 eV without RPBE)", "signs": "agree"}, "rates": {"about": "By transition-state theory, at kT/h over the highest in free energy of the top and the two sides, with no tunnelling, diffusion or count of equivalent paths. Where two fragments meet, a constant is per site, and is to be multiplied by both coverages. The adsorbate's atoms vibrate harmonically on a rigid slab, with imaginary modes and those under 50 cm⁻¹ raised to that, which understates the entropy of what is loosely bound.", "°C": [200, 300, 400], "forward": {"rev-vdW-DF2_zero_point_change_to_the_top_eV": -0.01, "rev-vdW-DF2_prefactor_over_the_top_at_300_°C_per_s": "2.4e+12", "log10_rate_constant_per_s": {"rev-vdW-DF2": [-1.1, 1.3, 2.9], "r²SCAN+rVV10": [-0.3, 1.9, 3.5], "optB88-vdW": [-1.4, 1.0, 2.7], "RPBE": [-3.6, -0.8, 1.1], "range": [3.3, 2.7, 2.4], "range_without_RPBE": [1.1, 0.9, 0.8]}}, "backward": {"rev-vdW-DF2_zero_point_change_to_the_top_eV": -0.01, "rev-vdW-DF2_prefactor_over_the_top_at_300_°C_per_s": "6.4e+12", "log10_rate_constant_per_s": {"rev-vdW-DF2": [6.0, 7.2, 8.1], "r²SCAN+rVV10": [4.9, 6.3, 7.3], "optB88-vdW": [6.6, 7.7, 8.5], "RPBE": [7.4, 8.3, 9.0], "range": [2.5, 2.0, 1.7], "range_without_RPBE": [1.7, 1.4, 1.2]}}}, "in_rev-vdW-DF2": {"apart": {"BCl*": "B to 3 Ir", "B*": "B to 3 Ir", "Cl*": "Cl to 3 Ir"}, "along_the_path": {"before": {"eV_against_the_top_on_the_structures_mesh": -1.26, "parting_B1–Cl2_Å": 1.74, "bonded": "B to 3 Ir"}, "top": {"eV_against_the_top_on_the_structures_mesh": 0.0, "parting_B1–Cl2_Å": 2.69, "bonded": "B to 3 Ir; Cl to 1 Ir"}, "after": {"eV_against_the_top_on_the_structures_mesh": -0.43, "parting_B1–Cl2_Å": 3.54, "bonded": "B to 3 Ir; Cl to 3 Ir"}}, "at_the_top": {"bonds_to_the_slab_Å": {"B1–Ir(s)": [1.98, 1.99, 2.09], "Cl2–Ir(s)": [2.39]}, "bader_charge_e": 0.1, "bader_charges_e": {"B1": 0.47, "Cl2": -0.37}, "work_function_eV": {"clean": 5.75, "with_it": 5.86}, "d_band_centre_of_the_bonded_atoms_when_clean_eV": -2.13, "largest_move_of_a_slab_atom_Å": 0.14, "wavenumbers_cm-1": "97i 26 263 420 549 595", "structure_Å": "B1 0.00 0.00 1.20; Cl2 -0.01 2.39 2.41; Ir(s) 1.46 -0.71 0.07; Ir(s) -0.02 1.79 0.11; Ir(s) -1.47 -0.70 0.06"}}, "run_times": ["a search for a fragment's poses with the learned potential PET-MAD (98 atoms): 330 s on 16 vCPUs (Intel Xeon).", "a search for a step's saddles with the learned potential PET-MAD (98 atoms): 1,008 s on 16 vCPUs (Intel Xeon).", "rev-vdW-DF2 search for a saddle and its ends in our DFT code, with the learned potential PET-MAD choosing the steps (98 atoms): 1,338 s on 16 vCPUs (Intel Xeon).", "rev-vdW-DF2 relaxation of a slab in our DFT code (96 atoms): 58 s on 16 vCPUs (AMD EPYC).", "rev-vdW-DF2 single point on a slab in our DFT code, with a search for lower electronic states, 3 runs (96 to 98 atoms): 30 to 934 s each on 16 vCPUs (AMD EPYC, Intel Xeon).", "r²SCAN+rVV10 single point on a slab in our DFT code, with a search for lower electronic states, 2 runs (96 to 98 atoms): 206 to 213 s each on 16 vCPUs (AMD EPYC).", "optB88-vdW single point on a slab in our DFT code, with a search for lower electronic states, 2 runs (96 to 98 atoms): 52 to 159 s each on 16 vCPUs (AMD EPYC, Intel Xeon).", "RPBE single point on a slab in our DFT code, with a search for lower electronic states, 2 runs (96 to 98 atoms): 39 to 126 s each on 16 vCPUs (AMD EPYC, Intel Xeon).", "searches for saddles and their ends with a learned potential, and not DFT (98 atoms): 12 s on one shared H100.", "rev-vdW-DF2 force constants of an adsorbate by finite differences in our DFT code (98 atoms): 576 s on 16 vCPUs (Intel Xeon)."]}